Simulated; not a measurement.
{"material": "amorphous As₃₂Ge₁₈S₅₀", "family": "infrared chalcogenide glasses", "design": {"base": "S", "second": "Ge", "second_percent": 18, "third": "As", "third_percent": 32, "fourth": null, "fourth_percent": 0}, "nominal_atomic_percent": {"As": 32.0, "Ge": 18.0, "S": 50.0}, "method": "A learned potential (a NEP) cooled 6 melts of about 100 atoms (starting temperature 1200 K) at 0.7 K/ps, under 0.3 GPa, and another, PET-MAD, annealed them. r²SCAN+rVV10 then relaxed each glass's atoms and volume at 0 K. The melts were cooled under a load, which was chosen to bring six trial glasses near their measured densities. So fast a quench leaves more disorder than a real glass has, and the composition may really crystallise or unmix. VASP then calculated the cells in r²SCAN+rVV10 at one k-point, without spin. A cell counts as relaxed if no force is over 0.15 eV/Å. A learned potential proposes how the ions follow a strain or a field, and directions in which it slides are pinned. That can leave one cell's modulus a fifth too high. The moduli are Voigt's averages, an upper bound. Neighbours are counted within 0.4 Å of the sum of their covalent radii but not across four-membered rings, and their means are over the atoms. The mean bond length averages each kind of bond's median. The formation energy is from the elements' crystals and molecules, whose runs had their own cutoff and k-meshes, with no correction. The electrons' responses are plain r²SCAN's. The spectrum is of independent electrons on a finer mesh, with the empty bands raised by HSE06's shift. Tauc's line is fitted where α is 100,000 to 400,000 per cm. The index is at 1550 nm, from that spectrum alone. The index leaves out the defects' absorption, below the Tauc gap or under 0.25 eV in r²SCAN. A nearly gapless cell's index can be a fifth from the others'.", "check_against_measurements": {"summary": "Against measurements on chalcogenide films and glasses, this method's mean error, and its root-mean-square error in a change, were: density 3% low and 4% (32 cases, and 1 with no value); Young's modulus 14% low and 20% (32 cases); index 7% high and 11% (18 cases); dielectric constant κ 4% high and 24% (8 cases, and 2 with no value); Tauc gap 22% low and 29% (27 cases). Over amorphous materials of all sorts, they were 1% high and 2% for 50 bond lengths, and 1% high and 13% for 53 coordination numbers. Between like materials the Tauc gap did no better than predicting no change. There were too few cases to judge dielectric constant κ. No formation energy or thermal conductivity was compared.", "properties": {"density": {"bar": "met", "least_change_taken_as_resolved": "10%"}, "Young's modulus": {"bar": "missed, with an error in a change of 20%, against a bar of 13% and 44% for predicting no change", "least_change_taken_as_resolved": "22%"}, "refractive index": {"bar": "missed, with an error in a change of 11%, against a bar of 3.5% and 22% for predicting no change", "least_change_taken_as_resolved": "13%"}, "mean bond length": {"bar": "missed, with an error in a change of 2.7% among films, against a bar of 2% and 22% for predicting no change", "least_change_taken_as_resolved": "4%"}, "mean coordination number": {"bar": "missed, with an error in a change of 13% (15% among films), against a bar of 10% and 69% for predicting no change", "least_change_taken_as_resolved": "17%"}}, "failed": {"Tauc gap, between like materials": "an error in a change of 29%, against a bar of 9% and 24% for predicting no change"}}, "remarks": ["Tauc's line is fitted to the cells' mean r²SCAN spectrum of independent electrons, raised by that much, where α is 100,000 to 400,000 cm⁻¹."], "density_g_per_cm3": {"mean": 3.318, "standard_error": 0.017, "cells": 6}, "youngs_modulus_gpa": {"mean": 19.911, "standard_error": 0.849, "cells": 6}, "refractive_index": {"mean": 2.53, "standard_error": 0.022, "cells": 4}, "tauc_gap_ev": {"mean": 1.755, "standard_error": 0.054, "cells": 4}, "mean_coordination": {"mean": 2.67, "standard_error": 0.007, "cells": 6}, "mean_bond_length_angstrom": {"mean": 2.314, "standard_error": 0.001, "cells": 6}, "formation_energy_ev_per_atom": {"mean": -0.135, "standard_error": 0.002, "cells": 6}, "reuss_lower_bound_on_youngs_modulus_gpa": 17.304, "neighbours": {"As": {"As": {"number": 1.688, "median_distance_angstrom": 2.501}, "Ge": {"number": 0.198, "median_distance_angstrom": 2.463}, "S": {"number": 1.109, "median_distance_angstrom": 2.278}}, "Ge": {"As": {"number": 0.352, "median_distance_angstrom": 2.463}, "S": {"number": 3.583, "median_distance_angstrom": 2.24}}, "S": {"As": {"number": 0.71, "median_distance_angstrom": 2.278}, "Ge": {"number": 1.29, "median_distance_angstrom": 2.24}}}, "spectrum": {"note": "Near and below the gap it includes the defect states that so fast a quench leaves.", "photon_energy_ev": [0.8, 1.3, 1.8, 2.3, 2.8, 3.3, 3.8, 4.3, 4.8], "epsilon_2": [0.807, 0.265, 0.86, 1.248, 2.711, 4.043, 5.713, 6.921, 7.557]}, "notes_on_the_results": {"remarks": ["Cell 1 gave no response to a field. Its gap in r²SCAN is under 0.25 eV, which is too narrow for a finite field.", "Cell 2 gave no response to a field. Its gap in r²SCAN is under 0.25 eV, which is too narrow for a finite field.", "Cell 4 gave no response to a field. Its gap in r²SCAN is under 0.25 eV, which is too narrow for a finite field.", "HSE06's highest filled and lowest empty levels at Γ, which may be a defect's, lie 0.24, 0.45, 1.58, 0.42 eV apart in the cells. It puts the six levels on each side of the gap 0.49 eV further apart, on average, than r²SCAN does.", "The cells' own indices are 2.563, 2.494, 2.490, 2.572, and those cells' mean density is 3.322 g/cm³."]}, "run_times": ["melt and quench on a learned NEP in LAMMPS, and an anneal on PET-MAD-S 1.6, 6 runs (100 atoms): 1,018 to 1,193 s each on 4 vCPUs (AMD EPYC).", "r²SCAN+rVV10 relaxation in VASP, 6 runs (100 atoms): 569 to 2,334 s each on 16 vCPUs (AMD EPYC).", "r²SCAN response to a field in VASP, with no result, 3 runs: 80 to 100 s each on 16 vCPUs (AMD EPYC, Intel Xeon).", "r²SCAN+rVV10 elastic constants in VASP, 6 runs (100 atoms): 814 to 1,775 s each on 16 vCPUs (AMD EPYC, Intel Xeon).", "HSE06 levels in VASP, 4 runs (100 atoms): 149 to 908 s each on 16 vCPUs (AMD EPYC, Intel Xeon).", "r²SCAN optical spectrum in VASP, 4 runs (100 atoms): 502 to 984 s each on 16 vCPUs (AMD EPYC, Intel Xeon).", "r²SCAN response to a field in VASP (100 atoms): 2,438 s on 16 vCPUs (AMD EPYC).", "r²SCAN+rVV10 force constants in VASP (100 atoms): 824 s on 16 vCPUs (AMD EPYC)."]}